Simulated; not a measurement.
{"formula": "Cu2ZnSnSeS3", "space_group": "P1", "property": "second-order optical susceptibility", "method": {"name": "r²SCAN perturbation theory to third order, for the electrons at low frequency with the ions held", "program": "The DFT code, with our own scripts for the figures over directions", "known_error": "The error of these figures isn't known, since our tests against measurement counted no such run."}, "notes": ["The response has local fields but no excitons, and keeps r²SCAN's own gap, which is about 0.4 eV on its k-mesh, though a mesh can miss the band edges.", "Copper's filled 3d levels lie too high in r²SCAN, which often makes the gap far too narrow, so the electrons' response may be several times too large.", "Where a cation has a lone pair, as Pb, Bi and Sn can, r²SCAN can greatly overstate the polar distortion, as it did in PbTiO₃ and Sn₂P₂S₆.", "The values leave out spin–orbit coupling.", "The remaining notes are on the crystal's structure and ground state.", "r²SCAN puts Cu's and Ag's filled d levels too high, so such a compound's gap is typically 0.6 to 1.1 eV too narrow, and can close."], "caution": "Some of these results are doubtful; see the notes after them.", "values": {"powder_d_pm_per_V": null, "largest_d_with_pump_and_harmonic_polarised_alike_pm_per_V": null}, "structure": {"cell": {"a": 5.484, "b": 5.479, "c": 6.722, "alpha": 114.16, "beta": 114.22, "gamma": 89.84}, "sites": [["Cu", "1a", 0, 0, 0], ["Cu", "1a", 0.2061, 0.736, 0.4715], ["Zn", "1a", 0.4732, 0.5179, 0.9916], ["Sn", "1a", 0.7311, 0.2601, 0.4845], ["Se", "1a", 0.5979, 0.1151, 0.7468], ["S", "1a", 0.1143, 0.6496, 0.7428], ["S", "1a", 0.3364, 0.3847, 0.2277], ["S", "1a", 0.8604, 0.8702, 0.2272]], "relaxed_in": "r²SCAN", "starting_structure": "a calculated one from the Materials Project"}, "ground_state": {"method": "r²SCAN", "program": "dft", "energy_above_hull_meV_per_atom": 13, "magnetic_order": "none"}, "notes_on_the_results": {"notes": ["This run failed a check, so its figures are only in these notes, as calculated, and aren't given as values. In r²SCAN the least direct gap is only 0.37 eV, under our limit of 0.7 eV, below which a response of third order depends strongly on the gap, and may not be converged.", "d = χ⁽²⁾/2 in pm/V, with x along a, y along b and z normal to both: d₁₄ = +79.3, d₂₃ = −38.5, d₁₆ = −37.3, d₃₁ = −24.3, d₁₁ = +22.4, d₁₂ = +14.4, d₁₃ = +6.61, d₃₃ = −6.02, d₂₂ = −2.62, d₃₂ = −2.21, and symmetry gives the rest.", "Kurtz and Perry's root mean square over orientations, as for a powder, is 80.3 pm/V. With the pump and its harmonic polarised alike, d reaches 170 pm/V, at θ = 56° from z and φ = 139° from x.", "The electrons' refractive index at low frequency is 3.145 for light polarised at θ = 43° from z and φ = −38° from x; 3.167 at θ = 82° from z and φ = −137° from x; 3.216 at θ = 48° from z and φ = 125° from x (x lies along a, and z is normal to a and b). Miller's ratio, the powder's d over the cube of the mean susceptibility of 9.09, is 0.107 pm/V. The run bounds its own numerical error at 1.68 pm/V in an entry of d."]}, "run_times": {"this_property": ["r²SCAN DFPT Raman tensors and χ⁽²⁾ with their ground state (8 atoms, 100 k-points, 792-point k-mesh for the density and further k-points of its own for the field's response): 26 min on 16 vCPUs (AMD EPYC)."]}}